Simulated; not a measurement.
{"formula": "YCl3", "space_group": "C2/m", "property": "relaxed structure and ground state", "method": {"name": "PBE+D3", "program": "dft", "in_general": "The crystal is relaxed with density functional theory in a plane-wave PAW code, using PBE+D3, with spin. That is PBE, a GGA functional, with the D3(BJ) correction for dispersion forces. DFT starts from a learned potential's guess (PET-MAD or PET-OMat) where that lies near the starting structure, and from the starting structure too where the guess goes far. A few collinear magnetic orders are tried wherever a moment survives, and the relaxation keeps the starting symmetry unless such an order lowers it. All this is at 0 K, for perfectly ordered crystals, without zero-point energy, spin–orbit coupling or a Hubbard U."}, "values": {"volume_Å3_per_atom": 30.24, "density_g_per_cm3": 2.68, "formation_energy_eV_per_atom": -2.436, "band_gap_eV": 4.56, "least_direct_gap_eV": 4.64, "magnetic_order": "none"}, "structure": {"cell": {"a": 6.861, "b": 11.832, "c": 6.379, "beta": 110.89}, "sites": [["Y", "4g", 0, 0.1664, 0], ["Cl", "4i", 0.2187, 0, 0.2516], ["Cl", "8j", 0.2408, 0.1783, 0.7565]], "relaxed_in": "PBE+D3", "starting_structure": "a measured one from the Crystallography Open Database", "before_relaxation": {"space_group": "C2/m", "cell": {"a": 6.92, "b": 11.94, "c": 6.44, "beta": 111}, "sites": [["Y", "4g", 0, 0.166, 0], ["Cl", "4i", 0.211, 0, 0.247], ["Cl", "8j", 0.229, 0.179, 0.76]]}}, "measured": ["Measured at an unlisted temperature: a = 6.920 Å, b = 11.940 Å, c = 6.440 Å and β = 111.00° (Templeton and Carter, Journal of Physical Chemistry 58, 940, 1954; COD 1528118). The relaxed volume is 2.6% smaller. In the measured cell, the relaxed fractional coordinates put every atom within 0.10 Å of its measured place."], "notes_on_the_results": {"notes": ["Relaxed YCl₃: space group C2/m, 8 atoms in the primitive cell, 30.24 Å³ per atom, 2.68 g/cm³", "Neighbours: Y has 6 Cl at 2.64 Å [YCl₆ octahedron, angles 83 to 93°]. Cl1 has 2 Y at 2.64 Å (96° apart). Cl2 has 2 Y at 2.64 Å (97° apart). The shortest Y–Y distance is 3.94 Å.", "The strongest bonds, judged by their lengths, form layers, and the shortest contact between those is Cl–Cl at 3.73 Å.", "Formation energy: −2.436 eV per atom, from hcp Y (space group P6_3/mmc) and Cl₂ molecules.", "Magnetism: no moments survive from a start with parallel spins.", "Band gap (PBE+D3): 4.56 eV, indirect, from Γ to the zone-boundary point k = (0, 1, 0). The least direct gap is 4.64 eV, at the zone-boundary point k = (0, 1, 0). Here k is in the reciprocal axes of the conventional cell."]}, "run_times": {"this_calculation": ["PBE+D3 single point (8 atoms, 36 k-points, spin-polarised): 9 s on 4 vCPUs (AMD EPYC).", "PBE+D3 relaxation (8 atoms, 36 k-points, 6 steps): 11 s on 4 vCPUs (AMD EPYC).", "PBE+D3 relaxation (8 atoms, 180 k-points, 2 steps): 5 s on 16 vCPUs (AMD EPYC).", "PBE+D3 single point with band energies, 2 runs (8 atoms, 36 k-points): 4 s (bands at 11 k-points) and 13 s (bands at 97 k-points) on 4 vCPUs (AMD EPYC).", "s-dftd3, D3 dispersion energies at several volumes (8 atoms): 1 s on 4 vCPUs (AMD EPYC).", "Together these used 3.9 vCPU-minutes."]}}